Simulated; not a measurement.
{"step": "C2H2* → 2 CH*", "face": "NiSi₂(111)", "about": "Part of a network of reactions for the thermal atomic layer deposition of NiSi2 on itself. The slab was cut from the crystal at rev-vdW-DF2's lattice (a = 5.437 Å), and is 10.9 Å thick, with its lowest 50% of atoms held and Si outermost. In rev-vdW-DF2 it had the lowest surface energy of 18 endings of 9 low-index faces that aren't polar, each in its smallest cell, at chemical potentials midway between those of the film's equilibria with its two neighbouring solids. In rev-vdW-DF2's tests of this slab with Cl, CO and an adatom, a finer k-mesh than the energies' moved an energy of adsorption by up to 0.02 eV (2.5%), a wider cell (where the site was the same) by 0.009 eV (1.1%), and more held layers by 0.01 eV (1.2%), where the percentages are of those energies' mean size.", "method": "Plane-wave PAW DFT in our DFT code. rev-vdW-DF2 made the structures and vibrations, from starts that learned potentials proposed, and r²SCAN+rVV10, optB88-vdW and RPBE are single points on those structures. optB88-vdW is close kin to rev-vdW-DF2, so their agreement shows little, and RPBE has no dispersion, so it binds large fragments too weakly. A star marks what is adsorbed. Each fragment is alone in its cell on a clean face, where a film that grows is crowded and rough. Energies are electronic, with no zero-point energy unless they say so. The slab is Ni36Si72, with its lowest 54 atoms held, in a cell of 1.15 nm² by 27.5 Å, with a dipole correction. Its k-mesh is 2×2 shifted for structures and 3×3 shifted for energies, which are extrapolated from a Gaussian smearing of 0.2 eV. Each energy had a search for lower electronic states. rev-vdW-DF2's also tested for a magnet, and the other methods have spin only where it found one. Wavenumbers are with the slab held still, so by the reduced mass the stretch of a bond to one of its atoms is too low, by up to about half where that atom is much the lighter. Reactants and products are each at their lowest found, and apart, from runs that aren't among those timed here. Free molecules and solids were relaxed in rev-vdW-DF2 too, in cells and meshes of their own, and each method has one cutoff for them and the slab. Atoms count as bonded within 1.22 times the sum of their covalent radii plus 0.1 Å, and hollows of different stacking aren't told apart.", "search": "The learned potential PET-MAD began 18 scans and 40 guesses with the bonds half made, and refined the lowest, which it also tried at 24 other places. Another learned potential climbed from 32 copies of the lowest tops. DFT tried 3 of the lowest paths, and a lower one may exist. Moves between sites and conformers are taken to be faster than the step. One calculator jumped between all these structures, which is the likely cause of any warning on its trajectory's energy.", "known_errors": ["Against 15 barriers of small molecules on Ru, Rh, Ir and NiAl, derived from measurements (three are those of functionals that match molecular beams, one of them RPBE), the mean absolute error was 0.41 eV (46% of the mean size) in rev-vdW-DF2, 0.50 (55%) in r²SCAN+rVV10, 0.35 (39%) in optB88-vdW and 0.16 (18%) in RPBE. On average rev-vdW-DF2 put the 7 from the gas 0.56 eV (77%) too low, the 5 splittings on the surface 0.29 eV (31%) too low and the 3 recombinations 0.28 eV (22%) too high. In rev-vdW-DF2, 29 differences between them of over 0.2 eV (0.87 on average) were 58% off, and 86% had the right sign. So rev-vdW-DF2 missed our pass mark (0.2 eV and 25%, with differences under 50% off and 85% right in sign). RPBE met it. Trends between faces are barely tested. No measured case had a halogen, a precursor or a large ligand, or was on Mo or a silicide.", "A random 162 steps were searched again on PET-MAD alone, about three times as hard and from another seed. In rev-vdW-DF2 its top was over 0.1 eV lower (about 14% of a typical barrier) in 24, and that much higher in 11. Only 10 of the lower ones were converged saddles that lead to the products, and those were at most 0.5 eV lower.", "As a test of the program alone, VASP made r²SCAN+rVV10 single points on the same structures for 1099 steps of smaller fragments without spin. Its barriers differed from our DFT code's by a mean 0.004 eV (0.6% of their mean size), and by at most 0.03."], "outcome": "The top is a saddle that was converged on DFT's forces, with a negative curvature along its mode. DFT relaxations from its two sides gave the structures before and after it. Those could stop at 0.05 eV/Å, so either may be a shelf and no true minimum.", "top_above_the_reactants_eV": {"rev-vdW-DF2": 2.08, "r²SCAN+rVV10": 2.37, "optB88-vdW": 2.05, "RPBE": 2.03, "range": "0.34 eV, 16% of their mean size (0.32 eV without RPBE)"}, "top_above_the_free_molecule_eV": {"rev-vdW-DF2": 0.17, "r²SCAN+rVV10": 0.25, "optB88-vdW": 0.19, "RPBE": 0.75, "range": "0.58 eV, 171% of their mean size (0.08 eV without RPBE)", "signs": "agree"}, "reaction_energy_eV": {"rev-vdW-DF2": 1.15, "r²SCAN+rVV10": 1.45, "optB88-vdW": 1.03, "RPBE": 1.06, "range": "0.42 eV, 36% of their mean size (0.42 eV without RPBE)", "signs": "agree"}, "rates": {"about": "By transition-state theory, at kT/h over the highest in free energy of the top and the two sides, with no tunnelling, diffusion or count of equivalent paths. Where two fragments meet, a constant is per site, and is to be multiplied by both coverages. The adsorbate's atoms vibrate harmonically on a rigid slab, with imaginary modes and those under 50 cm⁻¹ raised to that, which understates the entropy of what is loosely bound.", "°C": [200, 300, 400], "forward": {"rev-vdW-DF2_zero_point_change_to_the_top_eV": -0.12, "rev-vdW-DF2_prefactor_over_the_top_at_300_°C_per_s": "1.1e+13", "log10_rate_constant_per_s": {"rev-vdW-DF2": [-7.9, -4.2, -1.6], "r²SCAN+rVV10": [-11.0, -6.8, -3.7], "optB88-vdW": [-7.6, -3.9, -1.3], "RPBE": [-7.4, -3.8, -1.2], "range": [3.6, 3.0, 2.5], "range_without_RPBE": [3.4, 2.9, 2.4]}}, "backward": {"rev-vdW-DF2_zero_point_change_to_the_top_eV": -0.05, "rev-vdW-DF2_prefactor_over_the_top_at_300_°C_per_s": "1.0e+13", "log10_rate_constant_per_s": {"rev-vdW-DF2": [3.5, 5.2, 6.4], "r²SCAN+rVV10": [3.7, 5.4, 6.6], "optB88-vdW": [2.6, 4.5, 5.8], "RPBE": [3.1, 4.9, 6.1], "range": [1.1, 0.9, 0.8], "range_without_RPBE": [1.1, 0.9, 0.8]}}, "from_the_gas": {"about": "Of an ideal gas that is trapped at every collision, and then either leaves or takes this step, on 15 sites a nm².", "collisions_per_site_and_s_at_10_Pa": [16000.0, 14000.0, 13000.0], "log10_chance_per_collision": {"rev-vdW-DF2": [-5.7, -5.3, -5.1], "r²SCAN+rVV10": [-6.5, -6.0, -5.6], "optB88-vdW": [-5.9, -5.5, -5.2], "RPBE": [-11.9, -10.5, -9.4], "range": [6.2, 5.2, 4.3], "range_without_RPBE": [0.8, 0.7, 0.5]}}}, "in_rev-vdW-DF2": {"apart": {"C2H2*": "C to 1 Ni and 1 Si (×2)", "CH*": "C to 1 Ni and 2 Si"}, "along_the_path": {"before": {"eV_against_the_top_on_the_structures_mesh": -1.03, "parting_C1–C3_Å": 1.55, "bonded": "C to 1 Ni and 2 Si (×2)"}, "top": {"eV_against_the_top_on_the_structures_mesh": 0.0, "parting_C1–C3_Å": 2.46, "bonded": "C to 1 Ni and 2 Si (×2)"}, "after": {"eV_against_the_top_on_the_structures_mesh": -0.55, "parting_C1–C3_Å": 3.17, "bonded": "C to 1 Ni and 2 Si (×2)"}}, "at_the_top": {"bonds_to_the_slab_Å": {"C1–Si(s)": [1.92, 2.0], "C1–Ni(s)": [2.04], "C3–Si(s)": [1.91, 2.01], "C3–Ni(s)": [2.04]}, "own_bonds_Å": {"C1–H2": 1.1, "C3–H4": 1.1}, "bader_charge_e": -2.39, "bader_charges_e": {"C1": -1.27, "H2": 0.07, "C3": -1.26, "H4": 0.07}, "work_function_eV": {"clean": 4.74, "with_it": 4.54}, "d_band_centre_of_the_bonded_atoms_when_clean_eV": -2.67, "largest_move_of_a_slab_atom_Å": 0.34, "wavenumbers_cm-1": "195i 260 432 452 510 535 686 710 859 873 2997 2998", "structure_Å": "C1 0.00 0.00 1.02; H2 0.39 -0.30 2.01; C3 -2.46 0.01 1.03; H4 -2.84 -0.29 2.01; Ni(s) 0.67 -0.53 -0.83; Si(s) -1.23 -1.39 0.26; Si(s) 0.54 1.62 0.15; Ni(s) -3.12 -0.53 -0.82; Si(s) -2.99 1.63 0.16"}}, "notes": ["No barrier was sought between the gas and its adsorbed state."], "run_times": ["a search for a fragment's poses with the learned potential PET-MAD (112 atoms): 304 s on 16 vCPUs (AMD EPYC).", "a search for a step's saddles with the learned potential PET-MAD (112 atoms): 1,207 s on 16 vCPUs (AMD EPYC).", "rev-vdW-DF2 search for a saddle and its ends in our DFT code, with the learned potential PET-MAD choosing the steps, 2 runs (112 atoms): 404 to 1,273 s each on 16 vCPUs (AMD EPYC).", "rev-vdW-DF2 relaxation of a slab in our DFT code (108 atoms): 33 s on 16 vCPUs (AMD EPYC).", "rev-vdW-DF2 single point on a slab in our DFT code, with a search for lower electronic states, 3 runs (108 to 112 atoms): 26 to 305 s each on 16 vCPUs (AMD EPYC).", "r²SCAN+rVV10 single point on a slab in our DFT code, with a search for lower electronic states, 2 runs (108 to 112 atoms): 128 to 305 s each on 16 vCPUs (AMD EPYC).", "optB88-vdW single point on a slab in our DFT code, with a search for lower electronic states, 2 runs (108 to 112 atoms): 47 to 110 s each on 16 vCPUs (AMD EPYC).", "RPBE single point on a slab in our DFT code, with a search for lower electronic states, 2 runs (108 to 112 atoms): 45 to 56 s each on 16 vCPUs (AMD EPYC).", "searches for saddles and their ends with a learned potential, and not DFT (112 atoms): 20 s on one shared H100.", "rev-vdW-DF2 force constants of an adsorbate by finite differences in our DFT code (112 atoms): 438 s on 16 vCPUs (AMD EPYC)."]}